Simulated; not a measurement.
{"formula": "Sr2GaTcO6", "space_group": "Fm-3m", "property": "band gap", "method": {"name": "HSE06, without phonons or spin–orbit coupling", "program": "The DFT code, with its own PAW data", "known_error": "In our one test on a magnet of a 4d or 5d metal HSE06's gap was about 2 eV wider than the measured one, and in 44 magnetic insulators of 3d metals it missed by 0.7 eV on average."}, "notes": ["The remaining notes are on the crystal's structure and ground state.", "Without a U, r²SCAN can turn an insulating oxide or halide with moments into a metal.", "r²SCAN can give a metal moments that are too large, or that the real one lacks, and can choose the wrong order."], "caution": "Some of these results are doubtful; see the notes after them.", "values": {"band_gap_eV": 0.66, "gap_type": null, "least_direct_gap_eV": null}, "structure": {"cell": {"a": 7.816}, "sites": [["Sr", "8c", 0.25, 0.25, 0.25], ["Ga", "4a", 0, 0, 0], ["Tc", "4b", 0.5, 0.5, 0.5], ["O", "24e", 0.2506, 0, 0]], "relaxed_in": "r²SCAN", "starting_structure": "a calculated one from the Alexandria database"}, "ground_state": {"method": "r²SCAN", "program": "dft", "energy_above_hull_meV_per_atom": 10, "band_gap_eV": 0.0, "magnetic_order": "ferromagnetic"}, "notes_on_the_results": {"notes": ["By itself the majority spin has a gap of 0.66 eV, and the minority spin one of 2.87.", "The band edges were sought over the whole zone, but the least direct gap wasn't.", "HSE06's state is the lowest that the DFT code found in a search among other orbitals, spin states and valences, in the ground state's cell and magnetic order.", "It lies 25 meV per atom below the state that HSE06 reaches without a search, which has no gap.", "Its electrons have less symmetry than the structure, which wasn't relaxed in that state.", "A distortion would probably widen the gap.", "The search can miss a lower state, and doesn't try orders of the charges or orbitals that need a larger cell.", "The gap is from a k-mesh of 125 points, and changes by under 1% on one of 343.", "HSE06 can hold up moments and open a false gap in a compound of a 4d or 5d metal that is really a metal, as many ruthenates and molybdates are.", "The structure was relaxed as a metal's, since r²SCAN leaves it no gap.", "The remaining notes are on the crystal's structure and ground state.", "The Tc ions lie on a symmetry axis and, by a rough count from the net moment, may have their d level partly filled. Uniform strains that split it led to no clearly lower state, but no run started from a Jahn–Teller distortion that alternates from ion to ion. So r²SCAN could have missed a gap that needs such a distortion, or an order of the orbitals or charges."]}, "run_times": {"this_property": ["HSE06 single point (10 atoms, 5×5×5 k-mesh, spin-polarised): 28 s on 16 vCPUs (Intel Xeon).", "HSE06 search for a lower state of the electrons (10 atoms, 5×5×5 k-mesh, spin-polarised): 15 min on 16 vCPUs (Intel Xeon).", "HSE06 single point with a search for the band edges (10 atoms, 5×5×5 k-mesh, spin-polarised): 30 s on 16 vCPUs (Intel Xeon).", "HSE06 single point with a search for the band edges, on a denser k-mesh (10 atoms, 7×7×7 k-mesh, spin-polarised): 80 s on 16 vCPUs (Intel Xeon).", "Together these used 4.5 vCPU-hours."]}}